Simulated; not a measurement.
{"formula": "Nb4PdIn", "space_group": "Cmmm", "property": "relaxed structure and formation energy", "method": {"name": "r²SCAN", "program": "dft", "known_error": "On alloys and other crystals with few anions or none in our tests, it missed measured formation enthalpies by 0.05 eV per atom and volumes by 1.5% on average. Its competing phases and elements may have used any of our builds. Put on one zero, their energies agreed within 0.13 meV per atom in nine of ten, but about one magnetic run in fifty ended in another state."}, "notes": ["A learned potential took the relaxation's first steps, and DFT finished it. No distortion of lower symmetry was looked for, except any that an order of spins or orbitals brings, so the crystal may be unstable against one.", "The hull is built from a list of measured and predicted phases of these elements, in the same method. Most of those were relaxed by a learned potential and then loosely by DFT, which in a few left the potential's cell as it was.", "In our tests the cohesive energies of 22 transition metals missed by 0.4 eV per atom on average, and a compound carries its elements' errors in proportion.", "The states at the Fermi level are averaged over about 0.1 eV.", "A label such as Nb1 counts that element's sites, in the structure's order.", "The formation energy is relative to bcc Nb, fcc Pd (ferromagnetic in r²SCAN, unlike the real metal; the moments lower that metal by about 10 meV per Pd atom) and tetragonal In.", "Our list of phases has no other structure of this formula, so none was compared."], "values": {"formation_energy_eV_per_atom": -0.223, "energy_above_hull_meV_per_atom": 0, "cohesive_energy_eV_per_atom": 5.59, "band_gap_eV": 0.0, "states_at_fermi_level_per_eV_per_atom": 0.6, "unenhanced_sommerfeld_coefficient_mJ_per_K2_per_mol_of_atoms": 1.41, "density_g_per_cm3": 9.19, "volume_Å3_per_atom": 17.85, "magnetic_order": "none", "dimensions_of_bonding": 3, "is_polar": false, "nearest_neighbours_Å": {"Nb–Nb": 2.8, "Pd–In": 2.8}, "neighbours": {"Nb1": "10 Nb at 2.80 to 3.46 Å, 2 Pd at 2.92 Å and 2 In at 3.22 Å", "Nb2": "10 Nb (6 at 2.80 to 2.83 and 4 at 3.18 to 3.46 Å), 2 In at 2.95 Å and 2 Pd at 3.25 Å", "Pd": "4 In at 2.80 Å and 8 Nb (4 at 2.92 and 4 at 3.25 Å)", "In": "4 Pd at 2.80 Å and 8 Nb (4 at 2.95 and 4 at 3.22 Å)"}, "shortest_distances_of_other_pairs_Å": {"Pd–Pd": 3.46, "In–In": 3.46}, "lowest_mixture_of_other_formulas": [{"formula": "Nb2PdIn", "space_group": "Pmma", "share_of_atoms": 0.583, "formation_energy_eV_per_atom": -0.318, "structure_is_from": "Alexandria"}, {"formula": "Nb15Pd", "space_group": "Pm-3m", "share_of_atoms": 0.333, "formation_energy_eV_per_atom": -0.062, "structure_is_from": "our own calculations"}, {"formula": "Nb3In", "space_group": "P4/mmm", "share_of_atoms": 0.083, "formation_energy_eV_per_atom": -0.085, "structure_is_from": "Alexandria"}], "energy_above_that_mixture_meV_per_atom": -10}, "structure": {"cell": {"a": 3.464, "b": 14.059, "c": 4.399}, "sites": [["Nb", "4i", 0, 0.3331, 0], ["Nb", "4j", 0, 0.1703, 0.5], ["Pd", "2a", 0, 0, 0], ["In", "2c", 0.5, 0, 0.5]], "relaxed_in": "r²SCAN", "before_relaxation": {"source": "a guess, made by putting other elements into another crystal's structure, and relaxing or resizing it with learned potentials", "space_group": "Cmmm", "cell": {"a": 3.418, "b": 14.204, "c": 4.439}, "sites": [["Nb", "4i", 0, 0.3354, 0], ["Nb", "4j", 0, 0.1692, 0.5], ["Pd", "2a", 0, 0, 0], ["In", "2c", 0.5, 0, 0.5]]}}, "notes_on_the_results": {"notes": ["The relaxed crystal is itself among the listed phases, one built by analogy with a form of Nb₄AuIn.", "No lower state came from starting with parallel or opposed spins."]}, "run_times": {"relaxation_and_ground_state": ["The learned potential PET-MAD, first guess at the structure, which DFT may not use (6 atoms): 11 s on 4 vCPUs (AMD EPYC).", "r²SCAN single point, 10 runs: from 7 s (6 atoms, 336 k-points, light settings) to 39 s (12 atoms, 168 k-points, spin-polarised, light settings) on 4 vCPUs (Intel Xeon), summing to 3.0 min.", "r²SCAN single point (12 atoms, 168 k-points, spin-polarised, light settings): 6 s on 16 vCPUs (AMD EPYC).", "r²SCAN relaxation (6 atoms, 450 k-points, 6 steps): 6 s on 16 vCPUs (AMD EPYC).", "r²SCAN single point with band energies (6 atoms, 450 k-points, bands at 346 k-points): 6 s on 16 vCPUs (AMD EPYC).", "Together these used 17 vCPU-minutes."]}}